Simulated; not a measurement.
{"formula": "Li2AlCrO4", "space_group": "P2/m", "property": "band gap", "method": {"name": "HSE06, without phonons or spin–orbit coupling", "program": "dft", "known_error": "In our tests on 44 magnetic insulators of 3d metals, HSE06 missed the measured gap, mostly an edge of absorption, by 0.7 eV on average, and was usually too wide."}, "notes": ["Whether the gap is direct is judged in the zone of the magnetic cell, which is twice as large as the crystal's primitive cell and folds its bands.", "Excitations within a partly filled d shell can absorb light far below this gap.", "The remaining notes are on the crystal's structure and ground state.", "r²SCAN+U can choose the wrong magnetic order, or give one to a crystal that really has none."], "structure": {"cell": {"a": 4.971, "b": 2.838, "c": 5.034, "beta": 109.23}, "sites": [["Li", "1a", 0, 0, 0], ["Li", "1e", 0.5, 0.5, 0], ["Al", "1f", 0, 0.5, 0.5], ["Cr", "1g", 0.5, 0, 0.5], ["O", "2m", 0.2311, 0, 0.718], ["O", "2n", 0.2462, 0.5, 0.277]], "relaxed_in": "r²SCAN+U (U = 1 eV on Cr)", "starting_structure": "a calculated one from the Alexandria database"}, "values": {"band_gap_eV": 5.33, "gap_type": "indirect", "least_direct_gap_eV": 5.51, "sizes_of_the_largest_moments_within_atomic_spheres_μB": {"Cr": 2.43}}, "ground_state": {"method": "r²SCAN+U", "program": "dft", "energy_above_hull_meV_per_atom": 7, "band_gap_eV": 3.81, "magnetic_order": "antiferromagnetic"}, "run_times": {"this_property": ["HSE06 single point with band energies (16 atoms, 40 k-points, bands at 9 k-points, spin-polarised): 16 s on 16 vCPUs (AMD EPYC)."]}}